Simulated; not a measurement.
{"film": "amorphous Ga–Zn oxide (Ga:Zn = 2:1)", "defect": "one added H", "series": "Added H atoms in amorphous Ga–Zn oxide (Ga:Zn = 2:1), from site to site", "method": "Plane-wave PAW DFT in our DFT code, at the one k-point (¼, ¼, ¼) and at the film's own fixed lattice. r²SCAN found the structures, with the middle of a smooth cutoff at 330 eV in the searches and then at 540 eV. HSE06, DD-PBE0 and HISS are single points at those structures, at 510 eV. DD-PBE0 has 1/ε∞ = 0.313 of exact exchange, by the film's calculated ε∞, and HISS is a double range-separated hybrid. An even number of electrons was relaxed without spin, and then tested for a lower magnetic state in r²SCAN, but in the hybrids only at saddles with a narrow gap. \"HSE06, relaxed\" is no single point, but has each structure converged again in HSE06. At each charge DFT relaxed starting structures about the site, and for a full shell that stayed there a learned potential proposed more. The lowest form at the site was taken, which needn't be the lowest in the cell. Where hops were searched, it then settled, step by step, into any lower minimum that it reaches with its electrons kept, either over less than 0.2 eV or, if that minimum is no hop away, by a way no higher than its lowest hop. Values are for the settled form unless they say otherwise. H was searched throughout one sphere, of radius 3.5 Å about an O, so its forms lie at different places. At +1 it's a hydroxyl. At −1 it was searched as H⁻ on metal, and separately as a hydroxyl beside two electrons that metals trap within 4.2 Å of the H, and a level takes the lower of those in each method unless it says otherwise. That second search mostly began by drawing two metals together as the O between them made way. It had no learned potential, hops or settling, so how fast its form arises is unknown, and charge 0 wasn't started from it. A hop moves an O or H by over 1.5 Å to another site, or changes what an H is bonded to. It keeps any trapped electrons at every minimum and saddle on its way, and in r²SCAN has a barrier back of at least 0.15 eV. Its barrier is r²SCAN's highest saddle over the start, with no zero-point energy or correction for images. Where it has several, those within 0.1 eV of that one were tested too, and some lower ones, as where its prefactor is large. Its rate adds the waiting time over any of them that lengthens the wait by a quarter or more in some method. An untested one may still be the slowest. A rate is along that one way, and counts no time in any minimum but the start. A hop's end may fall further. A single hop may be undone, so these aren't the activation energies of diffusion. Climbing-image nudged elastic bands (NEBs) ran towards the likeliest neighbouring minima. A saddle was sought at each hump, and any that converged was relaxed down both sides, until saddles, or NEBs with no hump, joined the two ends, or a few rounds had run. The lowest hops found are given, with each sort of end in turn. Rates are from harmonic transition-state theory with quantum modes and no thermal expansion, times Skodje and Truhlar's tunnelling factor for a parabolic barrier. A prefactor is one saddle's rate divided by exp(−barrier/kT), so it includes the zero-point energy, which the barrier leaves out. Every method's rate has r²SCAN's prefactor, in which any other mode within 15 cm⁻¹ of zero counts as 15. The modes are the whole cell's, at the lower cutoff. Structures and charges are r²SCAN's. In, Ga and Zn count as bonded to O within 2.65, 2.35 and 2.5 Å, and to H within 2.45, 2.2 and 2.25. A bond to O is broken or made if it passes that by 0.15 Å on both sides. Coordinates are in Å from the O, the vacant site, the H or the middle of two H.", "film's_making": "The film is modelled by 8 cubic, periodic and stoichiometric cells of 168 atoms, with no surface and no hydrogen of their own. A learned potential cooled each from a melt, at 10 K/ps from 1,900 to 700 K, at no pressure. r²SCAN relaxed the cells to zero pressure, though a cube keeps a shear stress of about 1 GPa, and aged them: it put a vacancy (neutral, and +2) or a proton at each O, or a hydride beside each metal atom, relaxed, undid that and relaxed again, and kept any form that was over 0.04 eV lower with no O–O or metal–metal bond. A wider search can still find lower ones. A sputtered or ALD film isn't made so, and its structure may differ.", "known_errors": "At 34 sites r²SCAN's search was repeated with twice the effort and another seed. Of their 50 lowest barriers, 37 stayed within 0.05 eV. The rest moved by a median of 24%, and three several-fold, mostly as the defect began in another form. At the full cutoff and with opposite finite differences, 12 hops' r²SCAN prefactors moved by 0.08 of a decade (root mean square; 20%), but the harmonic approximation itself wasn't tested. Converged again in cells eight times as large, in r²SCAN at the lower cutoff, 61 barriers moved by 0.10 eV (root mean square; 12% of their mean), and most where the defect rearranges the film widely. Nine more had saddles whose filled level lay over r²SCAN's conduction edge or within 0.3 eV of it, and at least four of those ionised. Even with their electrons kept at the defect, the nine fell by 25% on average (17% in HSE06 at those structures), and two by over 75%. At the same structures, 31 r²SCAN barriers differed in VASP by 0.05 eV (root mean square; 6%). Against the RPA at the same structures, 36 barriers of defects with H were on average 12% lower in r²SCAN, and 7 to 8% in HSE06 and DD-PBE0, while HISS's scattered by 12%. For 24 of bare vacancies, the root mean square difference was 5% in HSE06 and DD-PBE0, 10% in r²SCAN and 14% in HISS. ", "lab_check": "We found no measurement of single hops in a film, or of H⁻'s, so only H⁺'s long-range diffusion was tested. For H⁺ in crystalline In₂O₃, HSE06's diffusivity at 450 °C was 6 times the measured one, within our bar of 30 times, but its activation energy was 44% (0.21 eV) too high, which misses our bar of 25%. In amorphous InGaZnO₄, HSE06's diffusivity (a geometric mean of eight cells) was off from four measured ones by a factor of 12 (from the logarithms' root mean square), within the bar of 30, being about 12 times too low at 100 °C and 19 times too high at 400. Its activation energy was 54% (0.44 eV) over the slope through those four, which misses the bar of 25%, and the other methods' were 46 to 68% over. The search was widened after the first comparison, in which HSE06 had a factor of 14 and 61%. The four are from one study, by way of a later paper's figure, of films rich in H whose ratio we took to be 1:1:1, and don't lie on one line: deuterium's slope up to 200 °C is 0.89 eV, and H's from 300 °C is 1.29. In crystalline ZnO, where we set no bar as measured slopes disagree, HSE06's diffusivity at 300 °C was about 85 times two measured ones, which traps may lower. Models of films' anneals and transistors' drift that were built on like calculations have missed their tests against measurements.", "cell": {"atoms": "Ga48 Zn24 O96", "side_Å": 12.83, "film's_density_g/cm³": 5.08}, "site": "cell 1, site 96, an O that was chosen at random, apart from its cell's others", "charges": [{"charge": "+1", "start": {"hydrogen_is": "a hydroxyl", "hydrogen": [{"nearest_O_Å": 1.008, "next_O_Å": 1.6, "between_those_O_Å": 2.61, "nearest_O's_metals": "Ga at 1.84 Å (4 O), Ga at 1.93 Å (5 O)", "Bader_charge_e": 0.63}]}, "search": "36 relaxations at neighbouring places, 65 NEBs and 84 saddles", "hops": [{"hop": "the proton moves to another O", "saddles_on_the_way": 2, "at_the_highest": "H turns on its O", "H_moves_Å": [3.0], "film's_change": {"furthest_move": "O by 0.68 Å", "move_over_0.5_Å": "1 O and 1 Zn", "bonds_broken": "1 Ga–O", "bonds_made": "1 Zn–O"}, "saddle": {"its_unstable_mode_moves_most": "H", "hydrogen": [{"nearest_O_Å": 0.963, "next_O_Å": 3.01, "between_those_O_Å": 3.84, "nearest_O's_metals": "Ga at 1.87 Å (4 O), Ga at 1.96 Å (4 O)", "Bader_charge_e": 0.59}], "atoms_within_3.5_Å_of_the_moving_H_xyz": "H 0.00 0.00 0.00; O -0.26 0.70 0.60; Ga 0.79 2.25 0.50; Ga -1.39 0.36 2.17; Zn 0.92 -2.02 -1.37; O 1.37 -0.68 -2.59; O 1.59 -1.47 2.12; O 2.32 1.93 -0.56; Zn 0.01 -2.59 1.66; O 2.64 -1.53 -0.47; Zn -3.08 0.29 -0.58; O 0.11 -3.18 -0.14; O -0.79 -1.16 2.92; O -2.23 1.50 -1.97; O -2.77 -1.56 -1.06; O -3.07 0.35 1.40", "imaginary_wavenumber_cm⁻¹": 279}, "end": {"hydrogen_is": "a hydroxyl", "hydrogen": [{"nearest_O_Å": 1.008, "next_O_Å": 1.74, "between_those_O_Å": 2.74, "nearest_O's_metals": "Ga at 1.88 Å (4 O), Ga at 1.97 Å (4 O)", "Bader_charge_e": 0.63}]}, "end_over_the_start_eV": {"r²SCAN": 0.08, "HSE06": 0.07, "DD-PBE0": 0.08, "HISS": 0.08, "HSE06, relaxed": 0.07}, "barrier_eV": {"r²SCAN": 0.28, "HSE06": 0.31, "DD-PBE0": 0.33, "HISS": 0.36}, "barrier's_range_across_methods": {"eV": 0.08, "percent_of_their_mean": 25}, "zero-point_change_eV": -0.05, "rates": {"100 °C": {"prefactor_THz": 46.0, "log10_of_the_rate_per_second": {"r²SCAN": 9.8, "HSE06": 9.4, "DD-PBE0": 9.2, "HISS": 8.7}, "range_in_decades": 1.1, "H's_rate_over_D's": 1.3}, "250 °C": {"prefactor_THz": 43.0, "log10_of_the_rate_per_second": {"r²SCAN": 10.9, "HSE06": 10.6, "DD-PBE0": 10.4, "HISS": 10.1}, "range_in_decades": 0.8, "H's_rate_over_D's": 1.2}, "400 °C": {"prefactor_THz": 45.0, "log10_of_the_rate_per_second": {"r²SCAN": 11.5, "HSE06": 11.3, "DD-PBE0": 11.2, "HISS": 10.9}, "range_in_decades": 0.6, "H's_rate_over_D's": 1.2}}, "notes": ["At the saddle, a run in relaxed HSE06 failed."]}, {"hop": "the proton moves to another O", "saddles_on_the_way": 4, "H_moves_Å": [2.54], "film's_change": {"furthest_move": "O by 0.91 Å", "move_over_0.5_Å": "4 O and 3 Zn", "bonds_broken": "4 Zn–O", "bonds_made": "4 Zn–O"}, "saddle": {"its_unstable_mode_moves_most": "O", "hydrogen": [{"nearest_O_Å": 1.012, "next_O_Å": 1.68, "between_those_O_Å": 2.67, "nearest_O's_metals": "Ga at 1.92 Å (4 O), Ga at 1.92 Å (4 O)", "Bader_charge_e": 0.63}], "moving_O's_metals": "Ga at 1.79 Å (4 O), Ga at 1.86 Å (5 O)", "atoms_within_3.5_Å_of_the_moving_O_xyz": "O 0.00 0.00 0.00; H 0.09 1.68 -0.03; Ga 1.51 -0.34 -0.90; Ga -0.70 -0.29 1.70; O -2.43 -0.42 0.77; O -0.11 2.66 -0.16; Zn -1.99 -1.74 -0.54; O 0.91 -1.19 2.40; O 0.98 -0.89 -2.54; O -0.63 1.51 2.41; O 2.54 1.26 -0.72; O -2.13 1.18 -1.83; O 2.72 -1.47 -0.14; Ga -2.98 1.08 -0.13; Ga -0.99 2.60 -1.86; Ga 2.38 -1.96 1.60", "imaginary_wavenumber_cm⁻¹": 70}, "end": {"hydrogen_is": "a hydroxyl", "hydrogen": [{"nearest_O_Å": 0.971, "next_O_Å": 2.21, "between_those_O_Å": 3.12, "nearest_O's_metals": "Ga at 1.92 Å (4 O), Ga at 1.94 Å (4 O)", "Bader_charge_e": 0.6}]}, "end_over_the_start_eV": {"r²SCAN": 0.43, "HSE06": 0.44, "DD-PBE0": 0.45, "HISS": 0.48, "HSE06, relaxed": 0.44}, "barrier_eV": {"r²SCAN": 0.74, "HSE06": 0.75, "DD-PBE0": 0.76, "HISS": 0.75, "HSE06, relaxed": 0.76}, "barrier's_range_across_methods": {"eV": 0.02, "percent_of_their_mean": 3}, "zero-point_change_eV": 0.0, "rates": {"100 °C": {"prefactor_THz": 4.2, "log10_of_the_rate_per_second": {"r²SCAN": 2.6, "HSE06": 2.4, "DD-PBE0": 2.4, "HISS": 2.5, "HSE06, relaxed": 2.4}, "range_in_decades": 0.3, "H's_rate_over_D's": 1.0}, "250 °C": {"prefactor_THz": 4.4, "log10_of_the_rate_per_second": {"r²SCAN": 5.5, "HSE06": 5.4, "DD-PBE0": 5.3, "HISS": 5.4, "HSE06, relaxed": 5.3}, "range_in_decades": 0.2, "H's_rate_over_D's": 1.0}, "400 °C": {"prefactor_THz": 4.5, "log10_of_the_rate_per_second": {"r²SCAN": 7.1, "HSE06": 7.0, "DD-PBE0": 7.0, "HISS": 7.0, "HSE06, relaxed": 7.0}, "range_in_decades": 0.2, "H's_rate_over_D's": 1.0}}}, {"hop": "the proton moves to another O", "saddles_on_the_way": 3, "H_moves_Å": [4.25], "film's_change": {"furthest_move": "O by 0.90 Å", "move_over_0.5_Å": "2 O and 2 Zn", "bonds_broken": "1 Ga–O and 1 Zn–O", "bonds_made": "2 Zn–O"}, "saddle": {"its_unstable_mode_moves_most": "H", "hydrogen": [{"nearest_O_Å": 1.012, "next_O_Å": 1.57, "between_those_O_Å": 2.47, "nearest_O's_metals": "Ga at 1.94 Å (4 O), Ga at 2.00 Å (4 O), Zn at 2.18 Å (4 O)", "Bader_charge_e": 0.62}], "atoms_within_3.5_Å_of_the_moving_H_xyz": "H 0.00 0.00 0.00; O -0.44 0.54 -0.73; O 0.55 0.05 1.48; Ga -1.44 1.26 0.84; Ga 2.09 -0.65 0.74; Ga 1.09 1.02 -1.82; O 2.32 -0.05 -1.02; Zn -2.30 -0.40 -1.41; O -1.81 0.14 2.24; O 1.80 -2.47 0.31; O -2.93 1.07 -0.23; Ga -0.15 -0.05 3.25; O -0.95 2.96 1.36", "imaginary_wavenumber_cm⁻¹": 106}, "end": {"hydrogen_is": "a hydroxyl", "hydrogen": [{"nearest_O_Å": 0.98, "next_O_Å": 1.98, "between_those_O_Å": 2.88, "nearest_O's_metals": "Ga at 1.87 Å (4 O), Ga at 1.99 Å (5 O)", "Bader_charge_e": 0.62}]}, "end_over_the_start_eV": {"r²SCAN": 0.03, "HSE06": 0.0, "DD-PBE0": 0.01, "HISS": -0.03, "HSE06, relaxed": 0.0}, "barrier_eV": {"r²SCAN": 0.77, "HSE06": 0.76, "DD-PBE0": 0.8, "HISS": 0.84, "HSE06, relaxed": 0.77}, "barrier's_range_across_methods": {"eV": 0.08, "percent_of_their_mean": 10}, "zero-point_change_eV": -0.04, "rates": {"100 °C": {"prefactor_THz": 8.0, "log10_of_the_rate_per_second": {"r²SCAN": 2.5, "HSE06": 2.6, "DD-PBE0": 2.1, "HISS": 1.5, "HSE06, relaxed": 2.5}, "range_in_decades": 1.1, "H's_rate_over_D's": 1.1}, "250 °C": {"prefactor_THz": 6.8, "log10_of_the_rate_per_second": {"r²SCAN": 5.4, "HSE06": 5.5, "DD-PBE0": 5.1, "HISS": 4.7, "HSE06, relaxed": 5.4}, "range_in_decades": 0.8, "H's_rate_over_D's": 1.1}, "400 °C": {"prefactor_THz": 6.3, "log10_of_the_rate_per_second": {"r²SCAN": 7.0, "HSE06": 7.1, "DD-PBE0": 6.8, "HISS": 6.5, "HSE06, relaxed": 7.0}, "range_in_decades": 0.6, "H's_rate_over_D's": 1.0}}}], "notes": ["It also shifts to and from a neighbouring place, over less than 0.2 eV and with too low a barrier back to count as a hop."]}, {"charge": "−1", "start": {"hydrogen_is": "H on metal", "hydrogen": [{"nearest_O_Å": 2.492, "its_metals": "Ga at 1.58 Å (4 O), Zn at 1.90 Å (3 O)", "Bader_charge_e": -0.42}]}, "search": "22 relaxations at neighbouring places, 21 NEBs and 23 saddles", "hops": [{"hop": "from H on metal to a hydroxyl", "saddles_on_the_way": 1, "H_moves_Å": [2.52], "film's_change": {"furthest_move": "Zn by 0.40 Å"}, "saddle": {"its_unstable_mode_moves_most": "H", "hydrogen": [{"nearest_O_Å": 1.184, "next_O_Å": 2.54, "between_those_O_Å": 2.95, "nearest_O's_metals": "Ga at 1.86 Å (4 O), Zn at 1.97 Å (3 O), Ga at 2.16 Å (5 O)", "Bader_charge_e": 0.29}], "atoms_within_3.5_Å_of_the_moving_H_xyz": "H 0.00 0.00 0.00; O 0.70 0.17 0.94; Ga -0.83 -0.88 -1.51; Zn 1.18 -1.64 0.35; Ga -0.49 1.12 2.03; O 1.68 -1.23 -1.46; O -1.14 2.42 0.97; O -0.44 0.27 -3.08; O -1.76 -0.03 2.72; Ga 2.24 0.67 2.36", "imaginary_wavenumber_cm⁻¹": 988}, "end": {"hydrogen_is": "a hydroxyl", "hydrogen": [{"nearest_O_Å": 0.97, "next_O_Å": 2.4, "between_those_O_Å": 2.87, "nearest_O's_metals": "Ga at 1.92 Å (4 O), Ga at 2.06 Å (5 O), Zn at 2.09 Å (3 O)", "Bader_charge_e": 0.61}], "trapped_electrons": {"of_the_highest_filled_level": "Ga with 3 O has 29% (and gains 0.88 e), Zn with 3 O has 19% (and gains 0.33 e)", "closest_of_those_metals": "Ga–Zn at 2.36 Å, against 2.86 in the perfect film"}}, "end_over_the_start_eV": {"r²SCAN": 0.91, "HSE06": 0.92, "DD-PBE0": 0.99, "HISS": 1.1, "HSE06, relaxed": 0.92}, "barrier_eV": {"r²SCAN": 1.6, "HSE06": 1.68, "DD-PBE0": 1.78, "HISS": 1.94, "HSE06, relaxed": 1.68}, "barrier's_range_across_methods": {"eV": 0.34, "percent_of_their_mean": 19}, "zero-point_change_eV": -0.12, "rates": {"100 °C": {"prefactor_THz": 2700.0, "log10_of_the_rate_per_second": {"r²SCAN": -6.2, "HSE06": -7.2, "DD-PBE0": -8.6, "HISS": -10.8, "HSE06, relaxed": -7.2}, "range_in_decades": 4.5, "H's_rate_over_D's": 2.9}, "250 °C": {"prefactor_THz": 1000.0, "log10_of_the_rate_per_second": {"r²SCAN": -0.4, "HSE06": -1.1, "DD-PBE0": -2.1, "HISS": -3.7, "HSE06, relaxed": -1.1}, "range_in_decades": 3.2, "H's_rate_over_D's": 2.0}, "400 °C": {"prefactor_THz": 680.0, "log10_of_the_rate_per_second": {"r²SCAN": 2.8, "HSE06": 2.3, "DD-PBE0": 1.5, "HISS": 0.3, "HSE06, relaxed": 2.3}, "range_in_decades": 2.5, "H's_rate_over_D's": 1.8}}}, {"hop": "H moves among the metals", "saddles_on_the_way": 3, "at_the_highest": "a rearrangement on the way", "H_moves_Å": [2.94], "film's_change": {"furthest_move": "O by 1.98 Å", "move_over_0.5_Å": "2 O and 1 Ga", "bonds_broken": "1 Ga–O and 1 Zn–O", "bonds_made": "1 Ga–O"}, "saddle": {"its_unstable_mode_moves_most": "O", "hydrogen": [{"nearest_O_Å": 2.483, "its_metals": "Zn at 1.62 Å (3 O)", "Bader_charge_e": -0.43}], "moving_O's_metals": "Ga at 1.79 Å (4 O), Ga at 1.82 Å (4 O), Zn at 2.16 Å (3 O)", "atoms_within_3.5_Å_of_the_moving_O_xyz": "O 0.00 0.00 0.00; Ga -0.21 0.77 1.61; Ga -0.41 -0.99 -1.48; Zn 0.96 -1.84 0.58; H -0.51 -2.22 1.14; O 1.91 -1.42 -1.08; O -0.75 2.45 1.22; O -0.03 0.22 -2.86; O -2.26 -1.18 -1.73; O -1.37 -0.08 2.82; O 1.13 0.91 2.80; Ga -0.61 2.00 -2.52; O -0.15 -2.89 -1.83", "imaginary_wavenumber_cm⁻¹": 58}, "end": {"hydrogen_is": "H on metal", "hydrogen": [{"nearest_O_Å": 2.32, "its_metals": "Zn at 1.59 Å (3 O), Ga at 1.74 Å (4 O)", "Bader_charge_e": -0.46}]}, "end_over_the_start_eV": {"r²SCAN": 0.76, "HSE06": 0.71, "DD-PBE0": 0.69, "HISS": 0.66, "HSE06, relaxed": 0.7}, "barrier_eV": {"r²SCAN": 1.7, "HSE06": 1.71, "DD-PBE0": 1.73, "HISS": 1.78, "HSE06, relaxed": 1.71}, "barrier's_range_across_methods": {"eV": 0.08, "percent_of_their_mean": 4}, "zero-point_change_eV": -0.05, "other_saddles_that_slow_it": [{"over_r²SCAN's_highest_eV": {"r²SCAN": -0.01, "HSE06": 0.01, "DD-PBE0": 0.05, "HISS": 0.12}, "imaginary_wavenumber_cm⁻¹": 98, "zero-point_change_eV": -0.09, "prefactor_THz": {"100 °C": 210.0, "250 °C": 140.0, "400 °C": 120.0}}], "rates": {"100 °C": {"prefactor_THz": 80.0, "log10_of_the_rate_per_second": {"r²SCAN": -9.2, "HSE06": -9.4, "DD-PBE0": -9.8, "HISS": -11.3, "HSE06, relaxed": -9.4}, "range_in_decades": 2.1, "H's_rate_over_D's": 1.3}, "250 °C": {"prefactor_THz": 68.0, "log10_of_the_rate_per_second": {"r²SCAN": -2.7, "HSE06": -2.8, "DD-PBE0": -3.2, "HISS": -4.2, "HSE06, relaxed": -2.9}, "range_in_decades": 1.5, "H's_rate_over_D's": 1.2}, "400 °C": {"prefactor_THz": 63.0, "log10_of_the_rate_per_second": {"r²SCAN": 0.9, "HSE06": 0.8, "DD-PBE0": 0.5, "HISS": -0.2, "HSE06, relaxed": 0.8}, "range_in_decades": 1.1, "H's_rate_over_D's": 1.1}}, "notes": ["Its rates, and H's over D's (in r²SCAN), count the other saddle given too, while the barrier and the prefactor beside them are those of r²SCAN's highest alone. A height over it is from single points at both saddles, as the search left them, with spin tested only at a narrow gap. Relaxed HSE06 takes HSE06's."]}]}], "note_on_the_runs": "A run of rough relaxations has up to four, with the time of all and the steps of the longest.", "run_times": ["rough r²SCAN relaxations of a search, in our DFT code, 17 runs (169 atoms): 99 to 1,489 s each on 4 vCPUs (AMD EPYC, Intel Xeon).", "rough r²SCAN bands, with their saddles and descents, in our DFT code, 73 runs (169 atoms): 181 to 5,251 s each on 4 vCPUs (AMD EPYC, Intel Xeon).", "rough r²SCAN bands, with their saddles and descents, in our DFT code, 11 runs (169 atoms): 179 to 2,478 s each on 8 vCPUs (AMD EPYC, AMD EPYC 9755, Intel Xeon).", "rough r²SCAN bands, with their saddles and descents, in our DFT code, 2 runs (169 atoms): 46 to 56 s each on one H100.", "r²SCAN saddle search and single point, in our DFT code, 2 runs (169 atoms): 416 to 438 s each on 8 vCPUs (AMD EPYC 9755).", "single points in HSE06, DD-PBE0, HISS, with the search for lower states, in our DFT code, 10 runs (169 atoms): 36 to 66 s each on one H100.", "r²SCAN relaxation and single point, in our DFT code, 4 runs (169 atoms): 12 to 16 s each on one H100.", "HSE06 relaxation and single point, in our DFT code, 5 runs (169 atoms): 20 to 38 s each on one H100.", "the whole cell's rough r²SCAN force constants, by finite differences, in our DFT code, 2 runs (169 atoms): 6,381 to 6,391 s each on 16 vCPUs (AMD EPYC 9755).", "the whole cell's rough r²SCAN force constants, by finite differences, in our DFT code, 7 runs (169 atoms): 158 to 213 s each on one H100.", "r²SCAN saddle search and single point, in our DFT code, 3 runs (169 atoms): 13 to 16 s each on one H100.", "HSE06 saddle search and single point, in our DFT code, 4 runs (169 atoms): 24 to 36 s each on one H100.", "r²SCAN relaxation and single point, in our DFT code (169 atoms): 328 s on 8 vCPUs (AMD EPYC 9755).", "single points in r²SCAN, HSE06, DD-PBE0, HISS, with the search for lower states, in our DFT code, 4 runs (169 atoms): 40 to 55 s each on one H100."]}